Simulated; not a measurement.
{"material": "amorphous SiO₂/largely crystalline HfO₂ with an oxide layer of Tc", "family": "dipole layers between amorphous silica and largely crystalline hafnia", "design": {"dopant": "Tc", "codopant": null, "share": 50}, "added_cations_1e14_per_cm2": {"Tc": 7.26}, "method": "Learned potentials made this structure. NEP89 quenched the two films, and PET-MAD relaxed them, and then, with every mass set to 25 u, melted the middle of the stack at 5000 K, held it at 3200 K for 4.5 ps, cooled it to 1400 K in 9 ps and then to 100 K, and relaxed it. r²SCAN at 500 eV (PAW, Γ point, dipole correction) then relaxed it for up to 12 steps, towards 0.12 eV/Å. Atoms tagged 0 stayed where the potentials put them, and those tagged 2 moved as one body. The undoped stacks' and crystalline oxides' values were calculated beforehand in the DFT code, with the same PAW files. A threshold shift is the vacuum step of a blank, which is the same stack with a layer of HfO₂, less this stack's. In trials with Tc alone, no chain of bonds joined the silica to the hafnia in 8 of 11 cells. The shift of such a cell is that of two separate faces with the oxide between them, and not of a bonded gate stack.", "check_against_measurements": "This method missed its check: for six elements, differences between mean shifts were 0.32 V off, where 0.25 was allowed and predicting no change gives 0.44. That supports a large change's direction, and not its size. The other quantities are unchecked. No measured shift was compared for Tc.", "limits": "There is no silicon channel, gate metal or fixed charge, and the layer was put at the interface by hand. The potentials have no explicit long-range electrostatics. PET-MAD's energies favour large dipoles more than r²SCAN's do, so it probably exaggerates differences between layers. The slab's free faces can set its gap. The melt's height is fixed by an assumed volume for each oxide, which the added thickness mostly repeats.", "note": "This is one small glass. Its step scatters from glass to glass by 0.6 to 1.2 V, depending on the layer, so only the mean of many is a prediction. A state's shares are as the DFT code divides it among the atoms, and another division would give other shares.", "zero_of_the_shifts": "The blank only adds HfO₂ to HfO₂, which should shift nothing, yet its vacuum step lies 0.26 ± 0.05 V from that of the stack with no layer, for an unknown cause. So the zero of these shifts is unsure by about that much, and those from the blank were mostly more negative than the measured ones.", "r2SCAN": {"vacuum_step_hafnia_less_silica_eV": -1.819, "slab_gap_eV": 1.038, "highest_filled_state_shares": {"Si": 0.0, "O": 0.94, "Hf": 0.05, "Tc": 0.0}, "lowest_empty_state_shares": {"Si": 0.0, "O": 0.46, "Hf": 0.04, "Tc": 0.5}, "threshold_shift_V": 0.423, "largest_force_left_eV_per_angstrom": 0.497, "dopants": {"Tc": {"effective_coordination_number": 4.03, "oxygen_bond_angstrom": 1.735, "share_of_its_oxygens_on_Si": 0.0, "share_of_its_oxygens_on_Hf": 0.45}}, "Si_O_Si_bridges": 48, "oxygens_on_one_Si": 0, "O_O_bonds": 0}, "structure_from_the_learned_potentials": {"cell_angstrom": [10.5, 10.5, 32.0], "elements": "Si O O Si O O O O O O O O O O Si O O O O Si O Si O Si O O O Si O O Si O Si Si O O O O O Si O O Si Si Si Si Si O O O O O O Si Si O O O Si Si Si Si O O O O O O Si Si O O O O Hf O O Hf Hf O O Hf O O O O O Hf Hf O O Hf Hf O O Hf O O O O O Hf O O O Hf Hf Hf O O Hf O O O Hf O O O O O O O O Hf O Hf Hf Hf Hf O O O O O O O O Hf Hf Hf Hf O O O O Tc Tc O O O O O O O O O O O O O Tc Tc O Tc Tc O Tc O O O O O O O O O O O O Tc", "tags": "100111110011010010000000101011011001100100010100000110010011110011111001221221222221111112221121211121212221121212221122112211212111221212221111111111111111111111111111111111111111", "positions_angstrom": [[5.402, 5.223, 9.739], [6.033, 1.217, 6.142], [3.886, 8.082, 8.458], [3.246, 4.346, 11.633], [1.307, 1.197, 11.803], [0.228, 6.655, 11.597], [10.289, 0.388, 9.669], [6.804, 4.558, 10.254], [4.447, 2.524, 7.869], [1.002, 2.716, 5.105], [3.408, 2.855, 12.268], [7.6, 2.185, 11.073], [8.086, 0.843, 7.828], [1.319, 7.864, 9.476], [3.244, 1.565, 8.398], [6.092, 9.52, 7.674], [1.625, 4.496, 11.488], [9.304, 9.105, 7.877], [6.905, 5.936, 5.871], [1.547, 9.244, 5.709], [5.449, 5.414, 8.121], [9.769, 4.477, 8.338], [0.288, 3.91, 7.238], [2.596, 6.413, 5.832], [6.505, 0.048, 12.228], [10.462, 9.365, 5.43], [7.906, 10.146, 10.08], [6.982, 0.121, 6.844], [3.919, 5.58, 12.512], [4.073, 4.382, 10.212], [2.14, 1.703, 5.72], [9.293, 4.333, 11.459], [4.245, 7.038, 11.789], [4.805, 9.402, 8.645], [7.857, 9.764, 5.776], [8.863, 3.367, 9.095], [2.758, 7.613, 11.52], [8.753, 5.523, 7.648], [1.642, 5.239, 5.234], [2.88, 1.494, 11.539], [5.622, 3.816, 5.969], [9.032, 7.354, 5.813], [8.516, 5.862, 6.084], [7.794, 0.6, 11.408], [4.952, 2.414, 6.318], [0.125, 0.212, 11.297], [9.152, 8.893, 6.242], [4.192, 6.049, 5.812], [2.104, 0.169, 5.168], [2.278, 7.878, 5.127], [9.487, 4.816, 5.223], [2.916, 1.798, 9.939], [0.628, 9.214, 11.605], [5.515, 5.344, 6.485], [2.284, 7.912, 8.209], [5.223, 9.536, 10.18], [2.138, 6.531, 7.387], [2.01, 1.713, 7.356], [8.952, 10.379, 8.851], [1.225, 7.828, 11.083], [0.187, 5.125, 11.054], [8.108, 3.619, 10.523], [3.814, 0.082, 8.236], [1.738, 9.137, 7.312], [0.181, 5.204, 9.442], [9.251, 0.486, 12.128], [5.19, 6.652, 10.51], [3.839, 0.267, 12.007], [5.131, 9.796, 11.77], [0.465, 4.179, 5.648], [3.65, 2.209, 5.37], [4.977, 8.326, 12.489], [7.322, 10.118, 26.828], [2.074, 3.107, 26.846], [7.66, 8.356, 22.778], [2.074, 10.112, 26.834], [4.518, 6.604, 26.895], [10.202, 6.649, 21.626], [5.947, 3.107, 25.354], [9.762, 3.111, 26.892], [7.322, 3.114, 26.822], [0.702, 10.112, 25.362], [9.763, 6.614, 26.886], [0.99, 6.596, 23.223], [6.584, 4.029, 13.18], [6.524, 0.603, 21.162], [6.038, 10.033, 23.224], [1.314, 1.354, 19.064], [2.511, 4.916, 22.771], [2.074, 6.614, 26.844], [4.518, 3.102, 26.89], [0.704, 3.114, 25.371], [7.582, 4.762, 22.738], [8.034, 2.634, 15.049], [10.087, 4.862, 25.076], [2.395, 8.416, 22.805], [2.11, 8.36, 24.882], [8.704, 6.596, 23.038], [6.197, 6.574, 23.23], [3.591, 10.15, 23.076], [7.359, 8.362, 24.877], [2.414, 4.343, 19.499], [10.085, 8.363, 25.07], [6.273, 8.386, 21.3], [2.113, 4.864, 24.889], [8.617, 8.362, 26.459], [3.366, 1.355, 26.467], [7.658, 1.534, 22.705], [1.208, 4.846, 21.197], [7.36, 4.87, 24.873], [2.551, 1.495, 22.776], [4.517, 10.104, 26.892], [3.557, 6.692, 23.083], [9.763, 10.112, 26.885], [8.613, 1.362, 26.456], [7.357, 1.363, 24.87], [9.17, 4.92, 21.287], [6.33, 5.268, 21.053], [10.086, 1.365, 25.072], [4.83, 1.355, 25.071], [1.121, 8.327, 21.284], [10.359, 6.931, 19.426], [4.836, 4.858, 25.079], [3.366, 8.354, 26.468], [6.328, 3.108, 23.261], [4.977, 6.763, 21.611], [8.614, 4.862, 26.459], [10.226, 10.083, 21.644], [5.948, 10.108, 25.36], [6.637, 4.729, 18.47], [4.64, 3.538, 20.083], [4.026, 0.986, 21.186], [2.11, 1.367, 24.882], [4.834, 8.356, 25.077], [8.856, 3.157, 23.106], [7.324, 6.613, 26.838], [9.118, 8.376, 21.328], [0.704, 6.613, 25.367], [5.953, 6.608, 25.365], [3.369, 4.855, 26.472], [10.233, 3.204, 21.531], [3.889, 8.565, 21.284], [0.32, 8.347, 17.185], [0.445, 2.052, 17.194], [8.643, 10.163, 23.031], [2.91, 0.105, 16.052], [4.335, 5.23, 16.368], [1.01, 3.069, 23.156], [6.409, 2.085, 18.744], [5.122, 9.949, 19.51], [2.982, 5.025, 15.414], [0.258, 9.941, 19.446], [0.425, 3.126, 19.542], [7.97, 5.38, 15.095], [7.97, 10.185, 19.092], [1.702, 0.016, 14.88], [3.5, 3.212, 22.708], [7.475, 3.053, 20.912], [3.544, 5.502, 20.858], [2.38, 7.884, 18.821], [0.752, 8.289, 18.796], [7.083, 3.991, 14.787], [1.377, 1.168, 21.142], [0.092, 3.778, 17.107], [5.013, 10.104, 21.636], [4.991, 6.724, 16.035], [6.292, 3.788, 19.821], [3.757, 1.562, 15.858], [5.573, 3.966, 15.906], [3.95, 9.297, 15.836], [9.033, 4.108, 17.611], [2.22, 0.036, 17.724], [1.285, 4.9, 17.839], [6.238, 10.452, 17.091], [3.837, 5.164, 18.032], [2.844, 2.526, 18.924], [0.133, 4.149, 15.479], [9.321, 1.37, 21.318], [0.986, 10.082, 23.24], [6.457, 0.307, 18.706]]}, "structure_after_r2SCAN": {"cell_angstrom": [10.5, 10.5, 32.0], "elements": "Si O O Si O O O O O O O O O O Si O O O O Si O Si O Si O O O Si O O Si O Si Si O O O O O Si O O Si Si Si Si Si O O O O O O Si Si O O O Si Si Si Si O O O O O O Si Si O O O O Hf O O Hf Hf O O Hf O O O O O Hf Hf O O Hf Hf O O Hf O O O O O Hf O O O Hf Hf Hf O O Hf O O O Hf O O O O O O O O Hf O Hf Hf Hf Hf O O O O O O O O Hf Hf Hf Hf O O O O Tc Tc O O O O O O O O O O O O O Tc Tc O Tc Tc O Tc O O O O O O O O O O O O Tc", "tags": "100111110011010010000000101011011001100100010100000110010011110011111001221221222221111112221121211121212221121212221122112211212111221212221111111111111111111111111111111111111111", "positions_angstrom": [[5.385, 5.213, 9.734], [6.033, 1.217, 6.142], [3.886, 8.082, 8.458], [3.21, 4.349, 11.618], [1.306, 1.181, 11.814], [0.216, 6.648, 11.6], [10.284, 0.391, 9.673], [6.765, 4.51, 10.252], [4.447, 2.524, 7.869], [1.002, 2.716, 5.105], [3.39, 2.863, 12.257], [7.607, 2.158, 11.034], [8.086, 0.843, 7.828], [1.316, 7.858, 9.475], [3.244, 1.565, 8.398], [6.092, 9.52, 7.674], [1.592, 4.483, 11.496], [9.304, 9.105, 7.877], [6.905, 5.936, 5.871], [1.547, 9.244, 5.709], [5.449, 5.414, 8.121], [9.769, 4.477, 8.338], [0.288, 3.91, 7.238], [2.596, 6.413, 5.832], [6.503, 0.038, 12.22], [10.462, 9.365, 5.43], [7.908, 10.119, 10.069], [6.982, 0.121, 6.844], [3.894, 5.572, 12.524], [4.027, 4.407, 10.197], [2.14, 1.703, 5.72], [9.257, 4.334, 11.444], [4.23, 7.036, 11.788], [4.805, 9.402, 8.645], [7.857, 9.764, 5.776], [8.86, 3.358, 9.076], [2.744, 7.596, 11.516], [8.753, 5.523, 7.648], [1.642, 5.239, 5.234], [2.874, 1.494, 11.534], [5.622, 3.816, 5.969], [9.032, 7.354, 5.813], [8.516, 5.862, 6.084], [7.791, 0.578, 11.388], [4.952, 2.414, 6.318], [0.12, 0.205, 11.295], [9.152, 8.893, 6.242], [4.192, 6.049, 5.812], [2.104, 0.169, 5.168], [2.278, 7.878, 5.127], [9.487, 4.816, 5.223], [2.906, 1.8, 9.939], [0.617, 9.205, 11.6], [5.515, 5.344, 6.485], [2.284, 7.912, 8.209], [5.22, 9.528, 10.183], [2.138, 6.531, 7.387], [2.01, 1.713, 7.356], [8.953, 10.377, 8.845], [1.212, 7.818, 11.078], [0.157, 5.121, 11.055], [8.096, 3.602, 10.493], [3.814, 0.082, 8.236], [1.738, 9.137, 7.312], [0.172, 5.2, 9.448], [9.242, 0.479, 12.116], [5.194, 6.632, 10.531], [3.838, 0.271, 12.003], [5.123, 9.79, 11.768], [0.465, 4.179, 5.648], [3.65, 2.209, 5.37], [4.964, 8.322, 12.492], [6.62, 9.945, 26.407], [1.372, 2.934, 26.424], [6.958, 8.181, 22.343], [1.373, 9.939, 26.412], [3.816, 6.431, 26.473], [9.502, 6.481, 21.192], [5.245, 2.934, 24.933], [9.06, 2.938, 26.47], [6.62, 2.942, 26.4], [-0.0, 9.94, 24.94], [9.062, 6.441, 26.464], [0.29, 6.426, 22.799], [6.126, 3.395, 13.031], [5.818, 0.374, 20.745], [5.298, 9.792, 22.802], [0.656, 1.127, 18.61], [1.796, 4.759, 22.352], [1.372, 6.441, 26.423], [3.816, 2.929, 26.468], [0.002, 2.94, 24.949], [6.87, 4.631, 22.33], [6.958, 2.398, 15.442], [9.385, 4.689, 24.655], [1.678, 8.251, 22.391], [1.408, 8.187, 24.46], [8.019, 6.433, 22.627], [5.503, 6.389, 22.783], [2.873, 10.005, 22.665], [6.657, 8.188, 24.455], [1.72, 4.122, 19.091], [9.383, 8.19, 24.649], [5.567, 8.202, 20.853], [1.412, 4.692, 24.467], [7.915, 8.189, 26.037], [2.664, 1.182, 26.046], [6.973, 1.378, 22.277], [0.478, 4.711, 20.782], [6.658, 4.697, 24.451], [1.803, 1.313, 22.356], [3.815, 9.932, 26.471], [2.862, 6.528, 22.665], [9.061, 9.939, 26.463], [7.911, 1.189, 26.034], [6.655, 1.19, 24.449], [8.416, 4.754, 20.855], [5.635, 5.087, 20.581], [9.384, 1.192, 24.65], [4.129, 1.182, 24.649], [0.412, 8.152, 20.871], [9.617, 6.762, 18.998], [4.134, 4.685, 24.658], [2.664, 8.181, 26.046], [5.631, 2.943, 22.795], [4.263, 6.594, 21.184], [7.912, 4.689, 26.038], [9.526, 9.907, 21.205], [5.246, 9.935, 24.938], [5.788, 4.463, 17.944], [3.889, 3.368, 19.681], [3.351, 0.795, 20.741], [1.408, 1.194, 24.461], [4.132, 8.183, 24.655], [8.129, 3.005, 22.654], [6.622, 6.44, 26.417], [8.401, 8.208, 20.9], [0.003, 6.44, 24.946], [5.251, 6.435, 24.943], [2.667, 4.682, 26.051], [9.518, 3.07, 21.102], [3.187, 8.41, 20.894], [-0.476, 8.138, 16.71], [-0.405, 1.846, 16.886], [7.918, 9.999, 22.592], [1.722, -0.046, 15.402], [3.444, 5.352, 15.986], [0.283, 2.882, 22.723], [5.442, 1.853, 18.235], [4.332, 9.732, 19.048], [2.024, 5.46, 15.112], [-0.501, 9.738, 19.004], [-0.188, 2.927, 19.181], [7.075, 5.093, 14.941], [7.063, 10.029, 18.303], [0.265, -0.09, 14.583], [2.753, 3.028, 22.232], [6.765, 2.789, 20.307], [2.835, 5.319, 20.451], [1.626, 7.719, 18.325], [-0.007, 8.103, 18.308], [6.2, 3.692, 14.682], [0.714, 0.888, 20.691], [-0.717, 3.593, 16.867], [4.321, 9.943, 21.222], [4.277, 6.784, 15.817], [5.535, 3.613, 19.372], [2.502, 1.417, 15.056], [4.44, 3.948, 15.352], [2.656, 9.152, 14.887], [8.306, 3.974, 17.55], [1.456, -0.162, 17.204], [0.559, 4.707, 17.47], [5.086, 10.263, 16.47], [3.064, 5.114, 17.665], [2.164, 2.32, 18.438], [-0.828, 3.972, 15.244], [8.634, 1.212, 20.908], [0.274, 9.915, 22.82], [5.504, 0.103, 18.05]]}, "run_times": ["melt and quench of 2 cells with the learned potential PET-MAD, 64 runs (180 atoms): 2,883 to 8,793 s each on 4 vCPUs (AMD EPYC, Intel Xeon).", "r²SCAN relaxation, 114 runs (180 atoms): 167 to 1,161 s each on 16 vCPUs (AMD EPYC, Intel Xeon).", "HSE06 single point, 4 runs (180 atoms): 916 to 1,909 s each on 16 vCPUs (AMD EPYC, Intel Xeon).", "r²SCAN relaxation (180 atoms): 895 s on 16 vCPUs (AMD EPYC)."]}